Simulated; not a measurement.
{"formula": "Ba2Ag5Al5", "space_group": "Amm2", "property": "relaxed structure and formation energy", "method": {"name": "r²SCAN", "program": "dft", "known_error": "On alloys and other crystals with few anions or none in our tests, it missed measured formation enthalpies by 0.05 eV per atom and volumes by 1.5% on average. Its competing phases and elements may have used any of our builds. Put on one zero, their energies agreed within 0.13 meV per atom in nine of ten, but about one magnetic run in fifty ended in another state."}, "notes": ["A learned potential took the relaxation's first steps, and DFT finished it. No distortion of lower symmetry was looked for, except any that an order of spins or orbitals brings, so the crystal may be unstable against one.", "The hull is built from a list of measured and predicted phases of these elements, in the same method. Most of those were relaxed by a learned potential and then loosely by DFT, which in a few left the potential's cell as it was.", "In our tests the cohesive energies of 22 transition metals missed by 0.4 eV per atom on average, and a compound carries its elements' errors in proportion.", "The states at the Fermi level are averaged over about 0.1 eV.", "A label such as Ba1 counts that element's sites, in the structure's order.", "The formation energy is relative to bcc Ba, fcc Ag and fcc Al.", "The relaxed crystal is itself among the listed phases, one from the Materials Project."], "structure": {"cell": {"a": 5.503, "b": 11.073, "c": 8.714}, "sites": [["Ba", "2a", 0, 0, 0], ["Ba", "2b", 0.5, 0, 0.3419], ["Ag", "2a", 0, 0, 0.6041], ["Ag", "4d", 0, 0.2, 0.3848], ["Ag", "4e", 0.5, 0.1917, 0.9337], ["Al", "2b", 0.5, 0, 0.7456], ["Al", "8f", 0.2502, 0.2045, 0.6573]], "relaxed_in": "r²SCAN", "before_relaxation": {"source": "a calculated one from the Materials Project", "space_group": "Amm2", "cell": {"a": 5.51, "b": 11.104, "c": 8.694}, "sites": [["Ba", "2a", 0, 0, 0], ["Ba", "2b", 0.5, 0, 0.3406], ["Ag", "2a", 0, 0, 0.6028], ["Ag", "4d", 0, 0.2005, 0.3838], ["Ag", "4e", 0.5, 0.1919, 0.9335], ["Al", "2b", 0.5, 0, 0.7465], ["Al", "8f", 0.2498, 0.2034, 0.6565]]}}, "values": {"formation_energy_eV_per_atom": -0.307, "energy_above_hull_meV_per_atom": 0, "cohesive_energy_eV_per_atom": 3.34, "band_gap_eV": 0.0, "states_at_fermi_level_per_eV_per_atom": 0.35, "unenhanced_sommerfeld_coefficient_mJ_per_K2_per_mol_of_atoms": 0.81, "density_g_per_cm3": 5.94, "volume_Å3_per_atom": 22.12, "magnetic_order": "none", "dimensions_of_bonding": 3, "is_polar": true, "nearest_neighbours_Å": {"Ag–Al": 2.64, "Ba–Ag": 3.45}, "neighbours": {"Ba1": "9 Ag (7 at 3.45 to 3.52 and 2 at 4.02 Å), 10 Al (2 at 3.53, 4 at 3.81 and 4 at 3.99 Å) and 2 Ba at 4.06 Å", "Ba2": "10 Ag (8 at 3.51 to 3.58 and 2 at 4.14 Å), 9 Al (1 at 3.52, 4 at 3.82 and 4 at 3.90 Å) and 2 Ba at 4.06 Å", "Ag1": "6 Al (4 at 2.69 and 2 at 3.02 Å), 2 Ag at 2.92 Å and 3 Ba (1 at 3.45 and 2 at 3.58 Å)", "Ag2": "4 Al (2 at 2.64 and 2 at 2.74 Å), 3 Ag (1 at 2.92 and 2 at 3.03 Å) and 4 Ba (1 at 3.47, 2 at 3.55 and 1 at 4.02 Å)", "Ag3": "5 Al (2 at 2.65, 1 at 2.68 and 2 at 2.78 Å), 2 Ag at 3.03 Å and 4 Ba (1 at 3.51, 2 at 3.52 and 1 at 4.14 Å)", "Al1": "4 Ag (2 at 2.68 and 2 at 3.02 Å), 4 Al at 2.76 Å and 3 Ba (1 at 3.52 and 2 at 3.53 Å)", "Al2": "5 Ag at 2.64 to 2.78 Å, 3 Al (2 at 2.75 and 1 at 2.76 Å) and 4 Ba at 3.81 to 3.99 Å"}, "lowest_mixture_of_other_formulas": [{"formula": "BaAg3Al2", "space_group": "Cmcm", "share_of_atoms": 0.778, "formation_energy_eV_per_atom": -0.292, "structure_is_from": "OQMD"}, {"formula": "BaAl4", "space_group": "I4/mmm", "share_of_atoms": 0.139, "formation_energy_eV_per_atom": -0.28, "structure_is_from": "the Materials Project"}, {"formula": "BaAg3Al5", "space_group": "Cmcm", "share_of_atoms": 0.083, "formation_energy_eV_per_atom": -0.195, "structure_is_from": "Alexandria"}], "energy_above_that_mixture_meV_per_atom": -24}, "notes_on_the_results": {"notes": ["Learned potentials relaxed some other structures of this formula and put them higher, and DFT didn't calculate them. The nearest is in space group Pmmm, and is estimated to lie about 65 meV per atom higher.", "No lower state came from starting with parallel spins."]}, "run_times": {"relaxation_and_ground_state": ["The learned potential PET-MAD, first guess at the structure, which DFT may not use (12 atoms): 15 s on 4 vCPUs (AMD EPYC).", "r²SCAN single point, 4 runs (12 atoms): from 14 s (120 k-points, light settings) to 25 s (120 k-points, spin-polarised, light settings) on 4 vCPUs (AMD EPYC), summing to 86 s.", "r²SCAN single point (12 atoms, 336 k-points): 11 s on 16 vCPUs (AMD EPYC).", "r²SCAN relaxation (12 atoms, 180 k-points, 6 steps): 16 s on 16 vCPUs (AMD EPYC).", "r²SCAN single point with band energies (12 atoms, 192 k-points, bands at 144 k-points): 24 s on 16 vCPUs (AMD EPYC).", "Together these used 20 vCPU-minutes."]}}